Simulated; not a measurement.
{"formula": "Ta5Zn", "space_group": "Cmmm", "property": "relaxed structure and formation energy", "method": {"name": "r²SCAN", "program": "dft", "known_error": "On alloys and other crystals with few anions or none in our tests, it missed measured formation enthalpies by 0.05 eV per atom and volumes by 1.5% on average. Its competing phases and elements may have used any of our builds. Put on one zero, their energies agreed within 0.13 meV per atom in nine of ten, but about one magnetic run in fifty ended in another state."}, "notes": ["A learned potential took the relaxation's first steps, and DFT finished it. No distortion of lower symmetry was looked for, except any that an order of spins or orbitals brings, so the crystal may be unstable against one.", "The values with spin–orbit coupling rest on a further run, with no atom moved. All the others leave it out.", "The hull is built from a list of measured and predicted phases of these elements, in the same method. Most of those were relaxed by a learned potential and then loosely by DFT, which in a few left the potential's cell as it was.", "In our tests the cohesive energies of 22 transition metals missed by 0.4 eV per atom on average, and a compound carries its elements' errors in proportion.", "The states at the Fermi level are averaged over about 0.1 eV.", "A label such as Ta1 counts that element's sites, in the structure's order.", "The formation energy is relative to bcc Ta and hcp Zn."], "values": {"formation_energy_eV_per_atom": 0.034, "energy_above_hull_meV_per_atom": 90, "cohesive_energy_eV_per_atom": 6.84, "band_gap_eV": 0.0, "states_at_fermi_level_per_eV_per_atom": 0.97, "unenhanced_sommerfeld_coefficient_mJ_per_K2_per_mol_of_atoms": 2.29, "density_g_per_cm3": 15.46, "volume_Å3_per_atom": 17.37, "magnetic_order": "none", "formation_energy_with_spin_orbit_eV_per_atom": 0.033, "band_gap_with_spin_orbit_eV": 0.0, "states_at_fermi_level_with_spin_orbit_per_eV_per_atom": 1.0, "dimensions_of_bonding": 3, "is_polar": false, "nearest_neighbours_Å": {"Ta–Zn": 2.79, "Ta–Ta": 2.81}, "neighbours": {"Ta1": "10 Ta (4 at 2.81, 4 at 3.13 and 2 at 3.47 Å) and 4 Zn at 2.83 Å", "Ta2": "12 Ta (8 at 2.81 to 2.87 and 4 at 3.22 to 3.47 Å) and 2 Zn at 3.15 Å", "Ta3": "2 Zn at 2.79 Å and 12 Ta at 2.83 to 3.47 Å", "Zn": "12 Ta (4 at 2.79, 4 at 2.83 and 4 at 3.15 Å)"}, "shortest_distances_of_other_pairs_Å": {"Zn–Zn": 3.47}, "lowest_mixture_of_other_formulas": [{"formula": "Ta", "space_group": "P-42_1m", "share_of_atoms": 0.611, "formation_energy_eV_per_atom": -0.01, "lies_below_the_elements_reference": true, "structure_is_from": "the Materials Project"}, {"formula": "Ta4Zn3", "space_group": "P6/mmm", "share_of_atoms": 0.389, "formation_energy_eV_per_atom": -0.128, "structure_is_from": "Alexandria"}], "energy_above_that_mixture_meV_per_atom": 90}, "structure": {"cell": {"a": 3.465, "b": 13.432, "c": 4.477}, "sites": [["Ta", "2a", 0, 0, 0], ["Ta", "4i", 0, 0.3354, 0], ["Ta", "4j", 0, 0.1628, 0.5], ["Zn", "2c", 0.5, 0, 0.5]], "relaxed_in": "r²SCAN", "before_relaxation": {"source": "a calculated one from the Alexandria database", "space_group": "Cmmm", "cell": {"a": 3.473, "b": 13.501, "c": 4.522}, "sites": [["Ta", "2a", 0, 0, 0], ["Ta", "4i", 0, 0.3349, 0], ["Ta", "4j", 0, 0.1636, 0.5], ["Zn", "2c", 0.5, 0, 0.5]]}}, "notes_on_the_results": {"notes": ["Another structure of this formula, one from Alexandria in space group P4/mmm, lies 35 meV per atom below the crystal. That structure has a formation energy of −0.001 eV per atom and 17.3 Å³ per atom, and is listed with 6 atoms in its primitive cell. On its own mesh of k-points, that structure's gap is zero in r²SCAN.", "No lower state came from starting with parallel or opposed spins."]}, "run_times": {"relaxation_and_ground_state": ["The learned potential PET-MAD, first guess at the structure, which DFT may not use (6 atoms): 12 s on 4 vCPUs (AMD EPYC).", "r²SCAN single point, 11 runs (6 atoms): from 4 s (80 k-points, spin-polarised) to 22 s (320 k-points, spin-polarised, light settings) on 4 vCPUs, summing to 1.9 min.", "r²SCAN relaxation, 2 runs (6 atoms): 10 s (450 k-points, 6 steps) and 10 s (900 k-points, 4 steps) on 16 vCPUs (Intel Xeon).", "r²SCAN single point with band energies (6 atoms, 450 k-points, bands at 358 k-points): 7 s on 16 vCPUs (Intel Xeon).", "r²SCAN single point with density of states (6 atoms, 300 k-points, 2,400-point k-mesh for the density of states): 5 s on 16 vCPUs (Intel Xeon).", "r²SCAN+SOC single point with density of states (6 atoms, 300 k-points, 2,400-point k-mesh for the density of states): 17 s on 16 vCPUs (AMD EPYC).", "Together these used 22 vCPU-minutes."]}}